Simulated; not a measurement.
{"material": "amorphous Mg₁O₀.₈₆N₀.₁ on GaAs", "family": "amorphous insulators on silicon, germanium and other cubic channels", "design": {"channel": "GaAs", "host": "Mg", "guest": null, "share": 0.4, "nitrogen": 0.1}, "what": "one periodic stack of amorphous Mg₁O₀.₈₆N₀.₁ and GaAs(001), with two interfaces", "formula": "Ga48Mg88As40N10O85", "method": "A stack is periodic, with two abrupt interfaces on GaAs(001), and has no native oxide, interlayer, hydrogen or fixed charge. Both of the channel's faces end in Ga. The insulator has just enough extra anions to take the electrons of the faces' cut bonds. The insulator was melted and quenched between the faces by the learned potential PET-MAD, with every mass set to 25 u, under restraints that keep the channel whole, its back bonds free of anions, the anions apart and the film unpolarised. Then r²SCAN relaxed it for up to about eight steps at one k-point, with the channel's inner planes held, and lined up the two sides by the potentials at their atoms. The insulator's edges are medians over 6 cells of the glass alone, which PET-MAD quenched and r²SCAN relaxed. They are from PBE0 with 1/ε∞ of exact exchange, in one snapshot of PET-MAD's zero-point and 300 K vibrations. The channel's edges are HSE06's at r²SCAN's lattice, with the valence edge raised as spin–orbit coupling raises r²SCAN's. The code is our DFT code, but for the channel's lattice and spin–orbit shift and the glass's ε∞, which are VASP's.", "check_against_measurements": {"summary": "This method failed its check, against internal photoemission from one group on 12 channels and photoemission from seven groups on silicon. Between channels, a change in the insulator's conduction edge over the channel's valence edge was 0.68 eV off (root mean square), where 0.5 was allowed and predicting no change gives 0.70. A change of insulator was 0.69 eV off for electrons, against 0.64, and 0.87 for holes, against 0.92. Without silica, both were about twice as far off as predicting no change. Against internal photoemission, the conduction edges of insulators other than silica lay 0.5 eV too low on silicon, on average, and 0.5 eV too high on germanium. Barriers for holes were 0.7 eV too high on average, and Al₂O₃'s and HfO₂'s on silicon 0.9 to 2.3 eV too high. Nine of the alloy channels weren't compared, SiGe among them. The channel's gap, which the barrier for electrons subtracts, is unchecked, as are the density, the permittivity and the bonds.", "properties": {}}, "caveats": ["The potential feels no long-range field, and it sets where the ions near the interface end up, and so the interface's dipole. Melting eight pairs again in r²SCAN moved their mean barriers by up to 0.7 eV, and the standard errors leave that out.", "A stack has a gap if r²SCAN gives it over 0.3 eV at its one k-point. The others are averaged in, and the mean is unsound if they are the majority.", "By our own rule, a cell is partly crystallised if its cations' strongest Bragg peak is over half a perfect crystal's. Glassy ones have 0.15 to 0.4 of it, and some lie between.", "The hybrid's gaps of these glasses can miss those of real films by about 2 eV either way. Silica's is 9.9 eV against a measured 8.9 (Afanas'ev and Stesmans, 2000)."], "this_stack": {"electron_barrier_ev": 0.996, "hole_barrier_ev": 1.956, "r2scan_gap_at_one_k_point_ev": 1.493}, "mean_of_all_stacks": {"electron_barrier_ev": 1.201, "hole_barrier_ev": 1.752, "percent_with_a_gap": 90.0}, "partly_crystallised": false, "strongest_bragg_peak_of_the_cations": 0.137, "mean_atom_of_the_channel_faces": {"bonds_to_insulator_anions": 2.062, "bonds_to_insulator_cations": 0.562, "bonds_along_the_face": 0.0, "share_with_under_four_bonds": 0.062}, "largest_force_left_ev_angstrom": 0.263, "quench_ps": 13.8, "structure_from_learned_potential": {"lattice_angstrom": [[11.336, 0.0, 0.0], [0.0, 11.336, 0.0], [0.0, 0.0, 33.618]], "sites_fractional": [["Ga", 0.9867, 0.9939, 0.423], ["Ga", 0.2649, 0.2814, 0.4269], ["Ga", 0.0013, 0.4877, 0.4349], ["Ga", 0.2581, 0.7862, 0.4284], ["Ga", 0.4676, 0.967, 0.4218], ["Ga", 0.7817, 0.2787, 0.4215], ["Ga", 0.4916, 0.4839, 0.4135], ["Ga", 0.7699, 0.7738, 0.4193], ["As", 0.1265, 0.3849, 0.3833], ["As", 0.3689, 0.1265, 0.3836], ["As", 0.1282, 0.8853, 0.3808], ["As", 0.3674, 0.6311, 0.3814], ["As", 0.6368, 0.3734, 0.3776], ["As", 0.8754, 0.127, 0.3799], ["As", 0.6271, 0.8831, 0.3796], ["As", 0.8836, 0.6235, 0.3812], ["Ga", 0.0056, 0.2544, 0.3388], ["Ga", 0.2511, 0.0055, 0.3375], ["Ga", 0.0018, 0.751, 0.3385], ["Ga", 0.2521, 0.5032, 0.3379], ["Ga", 0.5, 0.2447, 0.3385], ["Ga", 0.7507, 0.0032, 0.3364], ["Ga", 0.4996, 0.749, 0.3385], ["Ga", 0.7582, 0.5089, 0.3365], ["As", 0.125, 0.125, 0.2951], ["As", 0.375, 0.375, 0.2951], ["As", 0.125, 0.625, 0.2951], ["As", 0.375, 0.875, 0.2951], ["As", 0.625, 0.125, 0.2951], ["As", 0.875, 0.375, 0.2951], ["As", 0.625, 0.625, 0.2951], ["As", 0.875, 0.875, 0.2951], ["Ga", 0.0, 0.0, 0.2529], ["Ga", 0.25, 0.25, 0.2529], ["Ga", 0.0, 0.5, 0.2529], ["Ga", 0.25, 0.75, 0.2529], ["Ga", 0.5, 0.0, 0.2529], ["Ga", 0.75, 0.25, 0.2529], ["Ga", 0.5, 0.5, 0.2529], ["Ga", 0.75, 0.75, 0.2529], ["As", 0.125, 0.375, 0.2108], ["As", 0.375, 0.125, 0.2108], ["As", 0.125, 0.875, 0.2108], ["As", 0.375, 0.625, 0.2108], ["As", 0.625, 0.375, 0.2108], ["As", 0.875, 0.125, 0.2108], ["As", 0.625, 0.875, 0.2108], ["As", 0.875, 0.625, 0.2108], ["Ga", 0.0, 0.25, 0.1686], ["Ga", 0.25, 0.0, 0.1686], ["Ga", 0.0, 0.75, 0.1686], ["Ga", 0.25, 0.5, 0.1686], ["Ga", 0.5, 0.25, 0.1686], ["Ga", 0.75, 0.0, 0.1686], ["Ga", 0.5, 0.75, 0.1686], ["Ga", 0.75, 0.5, 0.1686], ["As", 0.125, 0.125, 0.1265], ["As", 0.375, 0.375, 0.1265], ["As", 0.125, 0.625, 0.1265], ["As", 0.375, 0.875, 0.1265], ["As", 0.625, 0.125, 0.1265], ["As", 0.875, 0.375, 0.1265], ["As", 0.625, 0.625, 0.1265], ["As", 0.875, 0.875, 0.1265], ["Ga", 0.998, 0.9983, 0.083], ["Ga", 0.2524, 0.2531, 0.0834], ["Ga", 0.9936, 0.5011, 0.084], ["Ga", 0.2514, 0.7522, 0.0827], ["Ga", 0.4931, 0.0086, 0.084], ["Ga", 0.7513, 0.2577, 0.0819], ["Ga", 0.5031, 0.4956, 0.0823], ["Ga", 0.754, 0.7505, 0.083], ["As", 0.1211, 0.3787, 0.0434], ["As", 0.3731, 0.1318, 0.0393], ["As", 0.1368, 0.8892, 0.0415], ["As", 0.3835, 0.6267, 0.0407], ["As", 0.6368, 0.3882, 0.0368], ["As", 0.8807, 0.1339, 0.0402], ["As", 0.6311, 0.891, 0.0454], ["As", 0.8765, 0.6247, 0.0386], ["Ga", 0.0592, 0.209, 0.0004], ["Ga", 0.2203, 0.0525, 0.9864], ["Ga", 0.0304, 0.7421, 0.004], ["Ga", 0.2285, 0.5193, 0.002], ["Ga", 0.52, 0.2425, 0.9982], ["Ga", 0.7297, 0.0343, 0.9996], ["Ga", 0.5264, 0.757, 0.0029], ["Ga", 0.7268, 0.5567, 0.9855], ["Mg", 0.742, 0.552, 0.8813], ["N", 0.5766, 0.6566, 0.6823], ["Mg", 0.4607, 0.4507, 0.7737], ["Mg", 0.4093, 0.1748, 0.492], ["O", 0.3691, 0.6367, 0.9192], ["O", 0.2183, 0.9718, 0.6933], ["Mg", 0.3789, 0.2463, 0.9161], ["O", 0.4203, 0.6985, 0.6022], ["N", 0.3977, 0.8417, 0.4508], ["Mg", 0.7034, 0.105, 0.7955], ["O", 0.8414, 0.8371, 0.8879], ["Mg", 0.9285, 0.9877, 0.7593], ["O", 0.8007, 0.7038, 0.7466], ["O", 0.5498, 0.8027, 0.5229], ["O", 0.0151, 0.0679, 0.4731], ["O", 0.9995, 0.3065, 0.5351], ["Mg", 0.5124, 0.3322, 0.8531], ["O", 0.1163, 0.4418, 0.6438], ["O", 0.4425, 0.4369, 0.5989], ["O", 0.052, 0.0609, 0.5525], ["O", 0.9349, 0.8674, 0.8032], ["Mg", 0.6711, 0.3064, 0.5167], ["Mg", 0.522, 0.5516, 0.634], ["Mg", 0.4733, 0.2133, 0.6751], ["O", 0.963, 0.7641, 0.9542], ["Mg", 0.4488, 0.1936, 0.7723], ["O", 0.9088, 0.5869, 0.4691], ["Mg", 0.9388, 0.4768, 0.5145], ["O", 0.3395, 0.0993, 0.9464], ["O", 0.8255, 0.0858, 0.6017], ["Mg", 0.8104, 0.8384, 0.7116], ["O", 0.389, 0.6993, 0.833], ["Mg", 0.3205, 0.3747, 0.7099], ["O", 0.2668, 0.9515, 0.6099], ["Mg", 0.3593, 0.9788, 0.7275], ["Mg", 0.2375, 0.0283, 0.8038], ["O", 0.1561, 0.6538, 0.9781], ["O", 0.4092, 0.3224, 0.8071], ["Mg", 0.9114, 0.7277, 0.5743], ["O", 0.4857, 0.32, 0.7268], ["O", 0.1052, 0.4732, 0.4819], ["Mg", 0.4753, 0.0355, 0.8549], ["Mg", 0.4494, 0.4425, 0.4921], ["Mg", 0.9674, 0.1913, 0.5851], ["O", 0.0767, 0.644, 0.7432], ["O", 0.5234, 0.0537, 0.4682], ["Mg", 0.6695, 0.0894, 0.9037], ["Mg", 0.4767, 0.9934, 0.9472], ["O", 0.5567, 0.972, 0.583], ["N", 0.6727, 0.3977, 0.8617], ["O", 0.7594, 0.9945, 0.5174], ["Mg", 0.6721, 0.3214, 0.7243], ["O", 0.8523, 0.5723, 0.8303], ["O", 0.8852, 0.6525, 0.6669], ["Mg", 0.095, 0.9809, 0.6011], ["Mg", 0.5587, 0.6613, 0.8271], ["O", 0.6008, 0.5453, 0.7819], ["Mg", 0.5877, 0.9039, 0.7755], ["O", 0.7631, 0.4741, 0.9394], ["O", 0.9997, 0.1386, 0.736], ["O", 0.2076, 0.2341, 0.8918], ["Mg", 0.8112, 0.7307, 0.8039], ["Mg", 0.5668, 0.0276, 0.6372], ["O", 0.8043, 0.9884, 0.9533], ["Mg", 0.0604, 0.1921, 0.8606], ["Mg", 0.2719, 0.7704, 0.9437], ["O", 0.5659, 0.5338, 0.4609], ["O", 0.7665, 0.0742, 0.8493], ["O", 0.4993, 0.3358, 0.9527], ["O", 0.5342, 0.056, 0.7978], ["Mg", 0.0465, 0.4482, 0.5923], ["Mg", 0.9765, 0.7456, 0.474], ["O", 0.4942, 0.2996, 0.5196], ["Mg", 0.1679, 0.0837, 0.5083], ["Mg", 0.0104, 0.767, 0.6604], ["Mg", 0.0647, 0.6407, 0.9254], ["N", 0.1466, 0.3747, 0.729], ["Mg", 0.3083, 0.5689, 0.8647], ["O", 0.2128, 0.45, 0.5666], ["Mg", 0.2869, 0.4071, 0.6259], ["O", 0.1551, 0.7604, 0.8931], ["Mg", 0.6501, 0.3427, 0.9204], ["O", 0.149, 0.7344, 0.4659], ["O", 0.0044, 0.2564, 0.9504], ["O", 0.6256, 0.6773, 0.8807], ["O", 0.3789, 0.4068, 0.8825], ["O", 0.6991, 0.7321, 0.4672], ["O", 0.3912, 0.3772, 0.4415], ["Mg", 0.1348, 0.3602, 0.9251], ["Mg", 0.815, 0.9201, 0.6191], ["O", 0.9382, 0.5582, 0.5676], ["Mg", 0.5204, 0.7211, 0.9227], ["Mg", 0.4454, 0.925, 0.5023], ["Mg", 0.7319, 0.4441, 0.8053], ["Mg", 0.2669, 0.0886, 0.6504], ["O", 0.9811, 0.8883, 0.7082], ["O", 0.1791, 0.9359, 0.9476], ["Mg", 0.1736, 0.5082, 0.7712], ["Mg", 0.8366, 0.4747, 0.6573], ["N", 0.6488, 0.6955, 0.9699], ["Mg", 0.6924, 0.0542, 0.4698], ["Mg", 0.4207, 0.6194, 0.7053], ["Mg", 0.9078, 0.1175, 0.9305], ["Mg", 0.038, 0.8786, 0.916], ["O", 0.9101, 0.3528, 0.4458], ["Mg", 0.7866, 0.2545, 0.8527], ["Mg", 0.5578, 0.7969, 0.5797], ["O", 0.238, 0.2309, 0.4814], ["Mg", 0.3497, 0.7325, 0.7777], ["O", 0.0178, 0.0391, 0.889], ["Mg", 0.0643, 0.7558, 0.7908], ["O", 0.2957, 0.259, 0.6661], ["Mg", 0.934, 0.974, 0.5191], ["O", 0.7761, 0.2232, 0.9166], ["Mg", 0.6818, 0.0547, 0.7027], ["O", 0.2571, 0.4212, 0.9602], ["Mg", 0.2213, 0.0547, 0.9029], ["Mg", 0.1554, 0.8246, 0.7209], ["O", 0.3437, 0.5677, 0.7534], ["Mg", 0.7557, 0.2341, 0.6244], ["O", 0.9799, 0.8529, 0.6122], ["Mg", 0.7228, 0.6905, 0.6428], ["Mg", 0.1645, 0.355, 0.5191], ["O", 0.6552, 0.802, 0.8136], ["O", 0.3732, 0.5868, 0.5099], ["O", 0.4334, 0.8324, 0.9635], ["O", 0.5175, 0.1809, 0.8844], ["Mg", 0.3611, 0.5602, 0.5672], ["Mg", 0.8967, 0.9588, 0.8525], ["O", 0.7516, 0.2129, 0.473], ["Mg", 0.6788, 0.5907, 0.7298], ["Mg", 0.7866, 0.4632, 0.5776], ["Mg", 0.3905, 0.0307, 0.5793], ["O", 0.178, 0.725, 0.6694], ["Mg", 0.7309, 0.8188, 0.5194], ["O", 0.6987, 0.5244, 0.6221], ["Mg", 0.1148, 0.2938, 0.6731], ["Mg", 0.2135, 0.5999, 0.4914], ["Mg", 0.7987, 0.8133, 0.9442], ["O", 0.3063, 0.1141, 0.7573], ["O", 0.4463, 0.1546, 0.6169], ["O", 0.567, 0.9435, 0.8978], ["Mg", 0.6924, 0.0726, 0.5632], ["O", 0.9442, 0.3139, 0.8632], ["O", 0.5962, 0.1057, 0.9753], ["N", 0.2123, 0.85, 0.7832], ["O", 0.4588, 0.8304, 0.7417], ["N", 0.7025, 0.9062, 0.6667], ["Mg", 0.5016, 0.2877, 0.5798], ["O", 0.3076, 0.9845, 0.857], ["O", 0.3369, 0.0452, 0.5247], ["O", 0.3388, 0.5103, 0.6718], ["Mg", 0.1563, 0.2142, 0.7579], ["Mg", 0.5561, 0.8308, 0.6923], ["N", 0.1722, 0.4949, 0.8311], ["Mg", 0.4003, 0.4756, 0.9351], ["O", 0.8867, 0.3472, 0.6144], ["O", 0.6692, 0.246, 0.5723], ["Mg", 0.9173, 0.5918, 0.7254], ["Mg", 0.0033, 0.4777, 0.8507], ["Mg", 0.2635, 0.8174, 0.8486], ["O", 0.659, 0.2048, 0.6731], ["Mg", 0.5082, 0.6992, 0.4783], ["O", 0.8892, 0.8724, 0.4418], ["O", 0.0193, 0.487, 0.9113], ["Mg", 0.6782, 0.8406, 0.8691], ["O", 0.4928, 0.0316, 0.6914], ["Mg", 0.2574, 0.3305, 0.8396], ["Mg", 0.9034, 0.298, 0.7459], ["O", 0.7581, 0.4524, 0.5201], ["O", 0.9145, 0.805, 0.5235], ["Mg", 0.1664, 0.5522, 0.6865], ["Mg", 0.2892, 0.7882, 0.6293], ["Mg", 0.8943, 0.3651, 0.9207], ["Mg", 0.0562, 0.0402, 0.691], ["O", 0.7466, 0.9825, 0.7511], ["O", 0.7396, 0.7772, 0.5877], ["Mg", 0.7346, 0.5629, 0.4754], ["N", 0.7506, 0.2687, 0.7795], ["O", 0.0853, 0.1294, 0.6404], ["Mg", 0.936, 0.2269, 0.4857], ["O", 0.152, 0.1801, 0.8139], ["N", 0.8095, 0.4433, 0.7166]]}, "structure_after_r2scan": {"lattice_angstrom": [[11.336, 0.0, 0.0], [0.0, 11.336, 0.0], [0.0, 0.0, 33.618]], "sites_fractional": [["Ga", 0.981, 0.9841, 0.4222], ["Ga", 0.2598, 0.2718, 0.4265], ["Ga", 0.9951, 0.4766, 0.4337], ["Ga", 0.2542, 0.7764, 0.4265], ["Ga", 0.4635, 0.9583, 0.4214], ["Ga", 0.7759, 0.269, 0.4208], ["Ga", 0.4847, 0.4769, 0.4129], ["Ga", 0.7663, 0.7643, 0.4186], ["As", 0.1235, 0.3775, 0.3827], ["As", 0.3676, 0.1204, 0.3837], ["As", 0.1257, 0.881, 0.3801], ["As", 0.364, 0.6258, 0.3807], ["As", 0.633, 0.3692, 0.3775], ["As", 0.8722, 0.1208, 0.3792], ["As", 0.625, 0.8783, 0.3798], ["As", 0.8814, 0.6178, 0.3805], ["Ga", 0.0022, 0.2503, 0.3386], ["Ga", 0.2485, 0.0027, 0.3373], ["Ga", 0.9993, 0.7482, 0.3383], ["Ga", 0.2479, 0.4983, 0.3376], ["Ga", 0.4972, 0.2416, 0.3385], ["Ga", 0.7475, 0.9994, 0.3363], ["Ga", 0.497, 0.7459, 0.3385], ["Ga", 0.7546, 0.5047, 0.3365], ["As", 0.125, 0.125, 0.2951], ["As", 0.375, 0.375, 0.2951], ["As", 0.125, 0.625, 0.2951], ["As", 0.375, 0.875, 0.2951], ["As", 0.625, 0.125, 0.2951], ["As", 0.875, 0.375, 0.2951], ["As", 0.625, 0.625, 0.2951], ["As", 0.875, 0.875, 0.2951], ["Ga", 0.0, 0.0, 0.2529], ["Ga", 0.25, 0.25, 0.2529], ["Ga", 0.0, 0.5, 0.2529], ["Ga", 0.25, 0.75, 0.2529], ["Ga", 0.5, 0.0, 0.2529], ["Ga", 0.75, 0.25, 0.2529], ["Ga", 0.5, 0.5, 0.2529], ["Ga", 0.75, 0.75, 0.2529], ["As", 0.125, 0.375, 0.2108], ["As", 0.375, 0.125, 0.2108], ["As", 0.125, 0.875, 0.2108], ["As", 0.375, 0.625, 0.2108], ["As", 0.625, 0.375, 0.2108], ["As", 0.875, 0.125, 0.2108], ["As", 0.625, 0.875, 0.2108], ["As", 0.875, 0.625, 0.2108], ["Ga", 0.0, 0.25, 0.1686], ["Ga", 0.25, 0.0, 0.1686], ["Ga", 0.0, 0.75, 0.1686], ["Ga", 0.25, 0.5, 0.1686], ["Ga", 0.5, 0.25, 0.1686], ["Ga", 0.75, 0.0, 0.1686], ["Ga", 0.5, 0.75, 0.1686], ["Ga", 0.75, 0.5, 0.1686], ["As", 0.125, 0.125, 0.1265], ["As", 0.375, 0.375, 0.1265], ["As", 0.125, 0.625, 0.1265], ["As", 0.375, 0.875, 0.1265], ["As", 0.625, 0.125, 0.1265], ["As", 0.875, 0.375, 0.1265], ["As", 0.625, 0.625, 0.1265], ["As", 0.875, 0.875, 0.1265], ["Ga", 0.0049, 0.9952, 0.0837], ["Ga", 0.2543, 0.2448, 0.0837], ["Ga", 0.9905, 0.5048, 0.0853], ["Ga", 0.2521, 0.7496, 0.083], ["Ga", 0.4936, 0.0074, 0.0843], ["Ga", 0.7457, 0.2596, 0.0839], ["Ga", 0.5038, 0.4943, 0.0825], ["Ga", 0.7543, 0.7481, 0.0834], ["As", 0.1226, 0.3816, 0.0461], ["As", 0.3708, 0.1213, 0.0374], ["As", 0.1377, 0.8805, 0.0391], ["As", 0.38, 0.621, 0.0408], ["As", 0.6331, 0.3833, 0.036], ["As", 0.868, 0.1246, 0.0439], ["As", 0.6288, 0.8847, 0.0462], ["As", 0.8717, 0.62, 0.0381], ["Ga", 0.998, 0.253, 0.0087], ["Ga", 0.2827, 0.9667, 0.9848], ["Ga", 0.0292, 0.7293, 0.0031], ["Ga", 0.2306, 0.5105, 0.0011], ["Ga", 0.5206, 0.2315, 0.9981], ["Ga", 0.7278, 0.0211, 0.0003], ["Ga", 0.5204, 0.7515, 0.0041], ["Ga", 0.7186, 0.5465, 0.9846], ["Mg", 0.74, 0.5303, 0.8803], ["N", 0.5683, 0.6342, 0.681], ["Mg", 0.4548, 0.4284, 0.773], ["Mg", 0.4023, 0.1588, 0.4917], ["O", 0.372, 0.6208, 0.9204], ["O", 0.2115, 0.9472, 0.693], ["Mg", 0.377, 0.2247, 0.9164], ["O", 0.4114, 0.6784, 0.6009], ["N", 0.3939, 0.8307, 0.4492], ["Mg", 0.701, 0.0876, 0.7936], ["O", 0.8393, 0.8225, 0.8886], ["Mg", 0.9216, 0.9639, 0.7586], ["O", 0.7922, 0.6825, 0.7453], ["O", 0.5436, 0.7865, 0.5215], ["O", 0.0094, 0.0546, 0.4726], ["O", 0.9924, 0.2891, 0.5337], ["Mg", 0.5091, 0.3122, 0.8531], ["O", 0.1077, 0.4169, 0.6432], ["O", 0.4345, 0.4169, 0.5978], ["O", 0.0467, 0.0431, 0.552], ["O", 0.9303, 0.8446, 0.8028], ["Mg", 0.6651, 0.2894, 0.5153], ["Mg", 0.5159, 0.5303, 0.6324], ["Mg", 0.4669, 0.1932, 0.6744], ["O", 0.9592, 0.7444, 0.9535], ["Mg", 0.4417, 0.1718, 0.7723], ["O", 0.9027, 0.5736, 0.4682], ["Mg", 0.9335, 0.4619, 0.5131], ["O", 0.3457, 0.0723, 0.9453], ["O", 0.8168, 0.065, 0.6004], ["Mg", 0.8027, 0.8158, 0.7099], ["O", 0.3845, 0.6776, 0.8326], ["Mg", 0.3107, 0.3504, 0.7099], ["O", 0.2602, 0.9314, 0.6092], ["Mg", 0.3523, 0.9567, 0.7271], ["Mg", 0.2311, 0.0052, 0.8038], ["O", 0.1532, 0.6392, 0.977], ["O", 0.4052, 0.301, 0.8072], ["Mg", 0.9044, 0.709, 0.5729], ["O", 0.4798, 0.2974, 0.7265], ["O", 0.0991, 0.4583, 0.4805], ["Mg", 0.4694, 0.013, 0.8542], ["Mg", 0.445, 0.4289, 0.4912], ["Mg", 0.9593, 0.1718, 0.5839], ["O", 0.0699, 0.6226, 0.742], ["O", 0.5181, 0.041, 0.4684], ["Mg", 0.671, 0.0765, 0.8968], ["Mg", 0.494, 0.9845, 0.9452], ["O", 0.5479, 0.9519, 0.5819], ["N", 0.6713, 0.3751, 0.8615], ["O", 0.7531, 0.9789, 0.516], ["Mg", 0.6702, 0.2993, 0.7242], ["O", 0.8483, 0.5524, 0.83], ["O", 0.8776, 0.6331, 0.6656], ["Mg", 0.0877, 0.9611, 0.6005], ["Mg", 0.554, 0.6405, 0.826], ["O", 0.5949, 0.5238, 0.7812], ["Mg", 0.5838, 0.8839, 0.7752], ["O", 0.7605, 0.4597, 0.9395], ["O", 0.994, 0.1146, 0.7357], ["O", 0.2035, 0.2118, 0.8945], ["Mg", 0.8062, 0.7092, 0.8022], ["Mg", 0.5591, 0.007, 0.6361], ["O", 0.8124, 0.9691, 0.9576], ["Mg", 0.0593, 0.1706, 0.8617], ["Mg", 0.264, 0.7448, 0.941], ["O", 0.5602, 0.5223, 0.4603], ["O", 0.7688, 0.0582, 0.8466], ["O", 0.4985, 0.3183, 0.9514], ["O", 0.5315, 0.0368, 0.7977], ["Mg", 0.0387, 0.4267, 0.5915], ["Mg", 0.972, 0.7319, 0.4725], ["O", 0.4884, 0.2845, 0.5179], ["Mg", 0.1611, 0.0692, 0.5076], ["Mg", 0.0036, 0.7465, 0.6593], ["Mg", 0.0565, 0.6194, 0.9255], ["N", 0.1347, 0.3502, 0.7291], ["Mg", 0.3008, 0.5487, 0.8638], ["O", 0.2054, 0.4253, 0.5666], ["Mg", 0.2794, 0.383, 0.6252], ["O", 0.1497, 0.7336, 0.8912], ["Mg", 0.6512, 0.3237, 0.9206], ["O", 0.1439, 0.7191, 0.4625], ["O", 0.0001, 0.2409, 0.9551], ["O", 0.6243, 0.6545, 0.8793], ["O", 0.3732, 0.387, 0.8824], ["O", 0.6944, 0.719, 0.4657], ["O", 0.3803, 0.3747, 0.4401], ["Mg", 0.1343, 0.3396, 0.9277], ["Mg", 0.8074, 0.8995, 0.6179], ["O", 0.9328, 0.5395, 0.5667], ["Mg", 0.5234, 0.6979, 0.9216], ["Mg", 0.4394, 0.9104, 0.5017], ["Mg", 0.7265, 0.4253, 0.8046], ["Mg", 0.2595, 0.0652, 0.6508], ["O", 0.9735, 0.8654, 0.7073], ["O", 0.1802, 0.9067, 0.9457], ["Mg", 0.1655, 0.4858, 0.7701], ["Mg", 0.8287, 0.4547, 0.656], ["N", 0.6396, 0.6884, 0.9695], ["Mg", 0.6878, 0.0391, 0.4682], ["Mg", 0.412, 0.5944, 0.7039], ["Mg", 0.907, 0.0966, 0.9327], ["Mg", 0.0338, 0.8559, 0.9148], ["O", 0.9059, 0.3405, 0.4445], ["Mg", 0.7899, 0.239, 0.8484], ["Mg", 0.5492, 0.7766, 0.5782], ["O", 0.2328, 0.217, 0.4803], ["Mg", 0.3441, 0.7101, 0.7769], ["O", 0.016, 0.0191, 0.8903], ["Mg", 0.0598, 0.7292, 0.7917], ["O", 0.2879, 0.2351, 0.6661], ["Mg", 0.9276, 0.9586, 0.5184], ["O", 0.7765, 0.2019, 0.9174], ["Mg", 0.6735, 0.0316, 0.7014], ["O", 0.2568, 0.4058, 0.9612], ["Mg", 0.2187, 0.0332, 0.9046], ["Mg", 0.1475, 0.7999, 0.721], ["O", 0.3372, 0.5448, 0.7527], ["Mg", 0.7479, 0.2137, 0.6232], ["O", 0.9729, 0.8331, 0.6111], ["Mg", 0.7151, 0.6702, 0.6413], ["Mg", 0.1567, 0.34, 0.5179], ["O", 0.6513, 0.7812, 0.813], ["O", 0.3644, 0.5698, 0.5091], ["O", 0.4102, 0.8435, 0.97], ["O", 0.5127, 0.1579, 0.8836], ["Mg", 0.3502, 0.5396, 0.5663], ["Mg", 0.8951, 0.9401, 0.8518], ["O", 0.7467, 0.1982, 0.4715], ["Mg", 0.6715, 0.5679, 0.7285], ["Mg", 0.7814, 0.4436, 0.5761], ["Mg", 0.3825, 0.0133, 0.5788], ["O", 0.1709, 0.7027, 0.6681], ["Mg", 0.7248, 0.8032, 0.5187], ["O", 0.6919, 0.5042, 0.6204], ["Mg", 0.1069, 0.27, 0.6728], ["Mg", 0.212, 0.5826, 0.4856], ["Mg", 0.796, 0.7989, 0.9453], ["O", 0.2996, 0.0916, 0.7572], ["O", 0.4414, 0.1371, 0.6156], ["O", 0.572, 0.9239, 0.897], ["Mg", 0.6835, 0.0531, 0.5621], ["O", 0.9448, 0.2935, 0.8638], ["O", 0.5986, 0.0954, 0.976], ["N", 0.2061, 0.8269, 0.7832], ["O", 0.4544, 0.8111, 0.7418], ["N", 0.6941, 0.8838, 0.6653], ["Mg", 0.4957, 0.2694, 0.5786], ["O", 0.3024, 0.9625, 0.8571], ["O", 0.329, 0.0296, 0.5241], ["O", 0.3294, 0.4848, 0.6713], ["Mg", 0.148, 0.1902, 0.7584], ["Mg", 0.5477, 0.8084, 0.6914], ["N", 0.1674, 0.4746, 0.8298], ["Mg", 0.3989, 0.4568, 0.9347], ["O", 0.8794, 0.3264, 0.6128], ["O", 0.6627, 0.2268, 0.5706], ["Mg", 0.9095, 0.5724, 0.7238], ["Mg", 0.0013, 0.4576, 0.8507], ["Mg", 0.2572, 0.7959, 0.8472], ["O", 0.6534, 0.183, 0.6726], ["Mg", 0.5052, 0.6879, 0.476], ["O", 0.8866, 0.8608, 0.4405], ["O", 0.0185, 0.4639, 0.912], ["Mg", 0.6788, 0.8162, 0.8684], ["O", 0.4836, 0.0106, 0.6899], ["Mg", 0.2528, 0.3112, 0.8394], ["Mg", 0.9038, 0.2833, 0.7448], ["O", 0.752, 0.436, 0.5184], ["O", 0.9099, 0.7893, 0.5224], ["Mg", 0.1581, 0.5299, 0.6849], ["Mg", 0.2831, 0.7684, 0.6288], ["Mg", 0.8911, 0.3457, 0.9199], ["Mg", 0.05, 0.0165, 0.6907], ["O", 0.7401, 0.9627, 0.7501], ["O", 0.7321, 0.7577, 0.5855], ["Mg", 0.7293, 0.5486, 0.4741], ["N", 0.752, 0.2519, 0.7796], ["O", 0.0778, 0.1072, 0.6403], ["Mg", 0.93, 0.2129, 0.484], ["O", 0.1489, 0.158, 0.8147], ["N", 0.8033, 0.4236, 0.715]]}, "definitions": "The barrier for holes is the channel's valence edge less the insulator's, and that for electrons is the insulator's conduction edge less the channel's. By our own rule, the glass's valence edge passes over one filled level for every 20 anions, which in oxides usually puts it 0.2 to 0.7 eV under the highest, and with nitrogen can put it further. Its conduction edge passes over up to as many empty levels that are spread over fewer than ten atoms.", "run_times": ["r²SCAN and HSE06 on the channel's crystal in our DFT code (8 atoms): 46 s on 16 vCPUs (Intel Xeon).", "melt, quench and vibrations of the glass with PET-MAD, 6 runs (133 atoms): 2,557 to 3,021 s each on 4 vCPUs (AMD EPYC).", "r²SCAN relaxation of the glass in our DFT code, 6 runs (133 atoms): 213 to 528 s each on 16 vCPUs (AMD EPYC).", "levels of the glass in our DFT code, once with HSE06 and twice with dielectric-dependent PBE0, 6 runs (133 atoms): 305 to 602 s each on 16 vCPUs (AMD EPYC).", "melt and quench of the insulator on the channel with PET-MAD, 10 runs (271 atoms): 662 to 1,746 s each on 16 vCPUs (AMD EPYC, Intel Xeon).", "r²SCAN relaxation of the stack in our DFT code, 10 runs (271 atoms): 202 to 1,113 s each on 16 vCPUs (AMD EPYC, Intel Xeon)."]}